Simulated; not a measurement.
{"title": "A matched pair for the selective deposition of Ru: Ru(tmm)(CO)₃, with APTES as the inhibitor, on TiN(100) and on SiO₂", "precursor": "Ru(tmm)(CO)₃ [tricarbonyl(trimethylenemethane)ruthenium]", "inhibitor": "APTES [(3-aminopropyl)triethoxysilane]", "series": ["Selective deposition: Ru(tmm)(CO)₃ [tricarbonyl(trimethylenemethane)ruthenium], after each inhibitor, on two surfaces. The first is bare TiN(100), and the second is amorphous SiO₂ with 4.1 OH per nm²"], "method": "Plane-wave PAW DFT, on periodic slabs. Learned potentials quenched any glass and proposed the poses and paths, and r²SCAN+rVV10 refined the lowest, so it gives the structures, bond lengths and charges. The other functionals' energies are single points on those structures, with hybrids only where the slab has a gap. A lower pose or path may exist, and only a few sorts of first reaction were searched. On a layer those were up to three sorts at what is left of the surface, and one attack on the inhibitor.", "known_errors": "Such calculations failed our test of whether they predict a measured selectivity. A kinetic rule, which we fixed beforehand, turned their energies into a call of growth on one surface, on the other, or with no selectivity. It was right for 22 of 50 published cases (44%), where always saying “no selectivity” is right for 25. Of the 25 selective cases it got 6 and had 3 backwards, and it called 9 of the other 25 selective. Where all the functionals agreed it was right for 19 of 38. On 24 further cases it got 11, as does that same guess. This tests the slabs, the energies and that rule together, and says nothing of any one energy's accuracy. The simpler comparisons of rates that are given here weren't tested themselves, and neither they nor the methods' agreement should be read as a forecast of whether or where a film grows. Each surface is one small, ideal patch, which is taken to stay as it is. A rate is that of the most reactive site that was found, however scarce, so a face with few such sites can seem as reactive as one with many. Steps, grain boundaries, dirt, later reactions, the precursor's decomposition in the gas and the growth of nuclei are left out, so a ratio of first steps' rates isn't a film's selectivity. This method's transition states missed our check against measurements: r²SCAN+rVV10 put 18 of 19, mostly of small molecules on silicon and metals, lower against the gas than experiments do, and was off by 0.38 eV on average (76% of their mean size, or 3.7 decades in a rate at 250 °C), and rev-vdW-DF2 by 0.30 eV (59%). A second check judged r²SCAN+rVV10's mean errors by pass marks that we fixed beforehand. Its measurements are mostly of small molecules, and its desorptions mostly of weakly bound ones, near 200 K. The 55 free-energy barriers to desorption from metals were 22% off, mostly too high, which passes, but is no better than guessing one value for all (rev-vdW-DF2 was 30% off, mostly too low, and misses). Without Au and Ag r²SCAN+rVV10's error is 32%, which would miss. The 31 on bare oxides and graphite were 18% off, which passes (rev-vdW-DF2 was 29% off, and misses). The 20 prefactors of desorption were 1.5 decades off, mostly too high, which only just passes, but is no better than guessing one value for all. The 16 free-energy barriers to a first reaction on metals were 26% off, mostly too low, which misses (rev-vdW-DF2 was 26% off, mostly too low, and misses). The 14 free-energy barriers to a layer's decomposition on metals were 51% off, mostly too high, which misses, and is no better than guessing one value for all (rev-vdW-DF2 was 50% off, and misses). The worst was four times too high, in a perfect layer that left its fragments no free site, and 3 more layers gave no value. The 10 chances that a precursor reacts at a collision were 4.2 decades off, too high in 8, which misses, and is no better than guessing one value for all (rev-vdW-DF2 was 4.0 decades off, too high in 8, and misses). About half of those references are our estimates from the dose that saturates a face, whereas the calculation is for its best site. The 12 chances that H₂ or CH₄ reacts at a collision with a metal were 1.6 decades off, too high in 12, which passes (rev-vdW-DF2 was 1.0 decades off, too high in 10, and passes). The 43 full layers' densities were 27% off, which misses. On metals the outcome was right for 42 of 43 molecules that react on heating, and 18 of 27 that leave whole, which misses. Another 5 of its slowest cases hadn't ended. No rate was checked for a precursor of Mo, Ru or Hf, on a native oxide, or for any precursor on a layer. The SiO₂ slab isn't in its lowest form. The values here count from the slab as it was prepared, unless they say otherwise.", "definitions": "Energies are electronic ones, in eV, with no zero-point term. A binding energy, a top and a reaction energy count from the surface and the molecule apart, and are negative where they lie lower. A reaction's top is its highest saddle, or what stands in for one, and its products may lie higher still. Its barrier is that top above the whole molecule's bound state, as it's given. No barrier was searched between that state and the gas or a path's start, so the desorption barrier is taken as the binding's size. A reaction's values are those of the site where its path was followed, and its product may lie lower at another. A table of the fastest reaction's rates takes each method's own fastest at each temperature. But on a layer each reaction's way in from the gas was followed too, and gives the top where it's the harder step. A layer's loss counts from the intact layer, with any co-reactant apart. It's that of one of the better-held molecules, so a weaker one may go sooner, and the last ones later. A method that has no value for it is given r²SCAN+rVV10's in the fates. Those and the uptakes are a freshly dosed layer's, before any co-reactant. A star marks what is bound to the surface, and ·H a molecule or ligand that has taken up a hydrogen.", "rates": {"about": "Rates are by transition-state theory, from each named method's energies on r²SCAN+rVV10's structures, with a value for each temperature. The spread is the range of the methods' logarithms. rev-vdW-DF2 and optB88-vdW are close kin, so their agreement shows little. Gases are ideal, with their translation, rigid rotation, symmetry number and spin. Calculated vibrations are r²SCAN+rVV10's harmonic ones, of the whole molecule and of the surface's light atoms that it engages. A small imaginary one counts as real, and any under 50 cm⁻¹ is raised to that. Estimated vibrations come from a rule of ours, which turns a gas's rigid motions into soft vibrations and is fitted to calculated ones, so their prefactors are only typical ones. On 919 calculated states, most of them outside that fit, it misses the free energy's thermal part by 12% on average (about 13-fold in a rate at 280 °C), and by far more with bulky ligands, so it's shifted to match a like calculated state where there is one. For a bulky precursor that is bonded or reacting on an insulator's layer, that shift instead comes from fits of ours to how tightly its structure is held, made on about 4,000 calculated states. With each face left out in turn, they miss those states' thermal part by 5% on average (about threefold in a rate at 250 °C). They're less sure in the most crowded states, and at a top that is no saddle. On a conductor's layer the same fits are used, and are less sure, since they were made on insulators. They're corrected there by half of their mean miss on the clean face, for that precursor or else for others. Every site is taken to cover 0.2 nm², to match the calculated one, to ignore its neighbours and to trap each molecule that strikes it while it's empty. Desorption follows from that by detailed balance. “At once” marks a constant over kT/h, about 10¹³ s⁻¹, where this theory fails and no spread is given. A reaction's rate is how fast an unreacted site is converted for good, if that were its only reaction. A product can fall back until its by-product leaves, or until a further step uses it up, which is assumed to take a second. Only the time that a site spends unreacted is counted, so a rate can exceed that step's. A reaction with no barrier, whose product lies below the bound molecule, is taken straight from the gas, with no wait as that molecule, so its rate is an upper limit. A layer's group that leaves as a molecule counts as lost only once it's in the gas. An H atom that splits off an arriving molecule on a metal is assumed not to return. The rate includes the wait for a molecule, so it can't exceed the collisions, and methods that all reach that limit may still differ on the barrier. Tunnelling, other conformers and a weakly bound molecule's free gliding are left out, so the spread isn't the whole error. These are single steps on an ideal face, and not rates of growth.", "celsius": [150, 250, 350], "pressures_Pa": {"precursor": 10, "inhibitor": 100}}, "surfaces": {"TiN(100)": {"is": "bare TiN(100)", "work_function_eV": {"r²SCAN+rVV10": 2.79}}, "SiO₂": {"is": "amorphous SiO₂ with 4.1 OH per nm²", "note": "This is one patch of 1.5 nm² of one glass, whose sites differ from each other and from other patches'. It has strained small rings, and hollows about 5 Å deep.", "its_form_here": "These are the values of another form of the surface, 0.02 eV below the prepared one in r²SCAN+rVV10, to which it relaxed once a molecule was taken off.", "slab's_band_edges_from_the_vacuum_eV": {"r²SCAN+rVV10": {"highest_filled": -7.92, "lowest_empty": -1.73}, "HSE06-D3(BJ)": {"highest_filled": -8.86, "lowest_empty": -1.55}}}}, "precursor_on_the_clean_surfaces": {"TiN(100)": {"cell": "1.16 nm², 104 atoms before the gas, 3×3 k-points and 540 eV", "whole_molecule": {"held_by": "2 bonds between its C and the face's Ti and 3 bonds between its O and the face's Ti", "shortest_distances_Å": {"its C to the face's Ti": 2.13, "its O to the face's Ti": 2.13}, "its_most_stretched_bond": "C–O, by 8%", "bader_charge_of_the_bound_molecule_e": -1.15, "binding_energy_eV": {"r²SCAN+rVV10": -1.53, "rev-vdW-DF2": -1.04, "optB88-vdW": -1.26, "spread": "0.49 eV (32%)"}, "vibrations": "calculated", "desorption": {"log10_prefactor_per_second_at_250_C": 19.3, "log10_rate_constant_per_second": {"r²SCAN+rVV10": [5.1, 7.4], "rev-vdW-DF2": [7.6, 9.9, 11.4], "optB88-vdW": [5.0, 7.8, 9.6]}}}, "fastest_reaction_by_r²SCAN+rVV10_at_250_C": {"equation": "Ru(tmm)(CO)₃ → Ru(tmm)(CO)₂* + CO*", "doubts": ["Some of these results are doubtful; see the notes after them."], "sort": "scission of its Ru–CO bond", "lengths_at_its_top_Å": {"Ru–C, parting": 2.74}, "bader_charge_of_the_gas's_atoms_at_its_end_e": -1.15, "reaction_energy_eV": {"r²SCAN+rVV10": -1.75, "rev-vdW-DF2": -1.32, "optB88-vdW": -1.57, "spread": "0.43 eV (25%)"}, "vibrations": "calculated", "log10_prefactor_per_second_at_250_C": 13.1, "notes_on_the_results": {"doubts": ["By r²SCAN+rVV10 at 250 °C its product mostly falls back, so its rate rests on the assumed further step, and would be higher if that is quicker, as when its parts move apart on the metal or one of them desorbs.", "Its reaction energy is that of a lower form of the product, to which no way was calculated."]}}, "other_reactions": [{"equation": "Ru(tmm)(CO)₃ → RuC₇H₆O₃*, with new covalent bonds", "r²SCAN+rVV10": {"reaction_energy_eV": -1.32}, "notes_on_the_results": {"doubts": ["At 250 °C its product mostly falls back."]}}, {"equation": "Ru(tmm)(CO)₃ → C₇H₅O₃Ru* + H*, by C–H scission, with the H going to the face's N", "r²SCAN+rVV10": {"reaction_energy_eV": 0.11}, "notes_on_the_results": {"doubts": ["At 250 °C its product mostly falls back."]}}]}, "SiO₂": {"cell": "1.45 nm², 101 atoms before the gas, 1×1 k-points and 540 eV", "whole_molecule": {"held_by": "1 hydrogen bond between its O and the face's H", "shortest_distances_Å": {"its O to the face's H": 2.04}, "bader_charge_of_the_bound_molecule_e": 0.04, "binding_energy_eV": {"r²SCAN+rVV10": -0.86, "rev-vdW-DF2": -0.73, "optB88-vdW": -1.06, "HSE06-D3(BJ)": -0.93, "ωB97M-V": -0.89, "spread": "0.33 eV (38%)"}, "vibrations": "calculated", "desorption": {"log10_prefactor_per_second_at_250_C": 17.6, "log10_rate_constant_per_second": {"r²SCAN+rVV10": [8.8, 10.5, 11.6], "rev-vdW-DF2": [10.3, 11.7, 12.7], "optB88-vdW": [6.3, 8.5, 9.9], "HSE06-D3(BJ)": [7.9, 9.8, 11.0], "ωB97M-V": [8.4, 10.2, 11.4], "spread": [4.0, 3.2, 2.8]}}}, "fastest_reaction_by_r²SCAN+rVV10_at_250_C": {"equation": "O–H* + Ru(tmm)(CO)₃ → O–Ru(CO)₃(tmm·H)*", "doubts": ["Some of these results are doubtful; see the notes after them."], "sort": "addition of the face's O–H to its tmm ligand and its Ru", "lengths_at_its_top_Å": {"O–H, parting": 1.51, "H–C, forming": 1.3, "Ru–O, forming": 3.41}, "bader_charge_of_the_gas's_atoms_at_its_end_e": 0.73, "reaction_energy_eV": {"r²SCAN+rVV10": -1.23, "rev-vdW-DF2": -1.05, "optB88-vdW": -1.39, "HSE06-D3(BJ)": -1.19, "ωB97M-V": -1.33, "spread": "0.34 eV (28%)"}, "vibrations": "calculated", "log10_prefactor_per_second_at_250_C": 12.0, "notes_on_the_results": {"doubts": ["By r²SCAN+rVV10 at 250 °C its product mostly falls back, so its rate rests on the assumed further step, and would be higher if that is quicker.", "Its reaction energy is that of a lower form of the product, to which no way was calculated."]}}, "other_reactions": [{"equation": "Ru(tmm)(CO)₃ → Ru(tmm)(CO)₂* + CO", "doubts": ["Some of these results are doubtful; see the notes after them."], "r²SCAN+rVV10": {"reaction_energy_with_the_by_product_in_the_gas_eV": 0.93}, "notes_on_the_results": {"doubts": ["Its saddle is very loose, or another motion's."]}}]}}, "inhibitor_on_the_clean_surfaces": {"TiN(100)": {"cell": "1.16 nm², 104 atoms before the gas, 3×3 k-points and 540 eV", "doubts": ["Some of these results are doubtful; see the notes after them."], "whole_molecule": {"held_by": "1 bond between its Si and the face's N, 3 bonds between its O and the face's Ti and 1 bond between its N and the face's Ti", "shortest_distances_Å": {"its Si to the face's N": 1.77, "its O to the face's Ti": 2.08, "its N to the face's Ti": 2.37}, "its_most_stretched_bond": "Si–O, by 13%", "bader_charge_of_the_bound_molecule_e": -0.06, "binding_energy_eV": {"r²SCAN+rVV10": -2.99, "rev-vdW-DF2": -2.52, "optB88-vdW": -2.8, "spread": "0.47 eV (16%)"}, "vibrations": "calculated", "desorption": {"log10_prefactor_per_second_at_250_C": 22.8, "log10_rate_constant_per_second": {"r²SCAN+rVV10": [-12.0, -5.3, -0.8], "rev-vdW-DF2": [-6.4, -0.8, 3.0], "optB88-vdW": [-9.7, 0.7]}}}, "fastest_reaction_by_r²SCAN+rVV10_at_250_C": {"equation": "APTES → C₉H₂₂NO₃Si* + H*, by N–H scission, with the H going to the face's N", "doubts": ["Some of these results are doubtful; see the notes after them."], "sort": "scission of its N–H bond at the face's N", "lengths_at_its_top_Å": {"N–H, parting": 1.47, "H–N, forming": 1.17}, "bader_charge_of_the_gas's_atoms_at_its_end_e": -0.3, "vibrations": "calculated and estimated", "log10_prefactor_per_second_at_250_C": 14.6, "notes_on_the_results": {"doubts": ["By r²SCAN+rVV10 at 250 °C its H could return within a second, so its rate holds only if that H is carried off.", "Its product is only a shoulder just past the saddle, and no settled form of it was found.", "On its path the molecule comes near its periodic image, so the values include that contact."]}}, "other_reactions": [{"equation": "APTES → Si(OEt)₂(C₃H₈N)* + OEt*", "doubts": ["Some of these results are doubtful; see the notes after them."], "notes_on_the_results": {"doubts": ["At 250 °C its product mostly falls back.", "Its product is only a shoulder just past the saddle, and no settled form of it was found.", "On its path the molecule comes near its periodic image, so the values include that contact."]}}, {"equation": "APTES → C₉H₂₂NO₃Si* + H*, by C–H scission, with the H going to the face's N", "doubts": ["Some of these results are doubtful; see the notes after them."], "notes_on_the_results": {"doubts": ["At 250 °C its product mostly falls back.", "On its path the molecule comes near its periodic image, so the values include that contact."]}}], "notes_on_the_results": {"doubts": ["The bound molecule comes within 2.7 Å of its periodic image, so its energy includes that contact."]}}, "SiO₂": {"cell": "1.45 nm², 101 atoms before the gas, 1×1 k-points and 540 eV", "whole_molecule": {"held_by": "2 hydrogen bonds between its O and the face's H", "shortest_distances_Å": {"its O to the face's H": 1.65}, "its_most_stretched_bond": "Si–O, by 6%", "bader_charge_of_the_bound_molecule_e": 0.1, "binding_energy_eV": {"r²SCAN+rVV10": -1.75, "rev-vdW-DF2": -1.67, "optB88-vdW": -2.03, "HSE06-D3(BJ)": -1.82, "ωB97M-V": -1.76, "spread": "0.36 eV (21%)"}, "vibrations": "calculated", "desorption": {"log10_prefactor_per_second_at_250_C": 21.6, "log10_rate_constant_per_second": {"r²SCAN+rVV10": [1.9, 5.7, 8.2], "rev-vdW-DF2": [2.9, 6.5, 8.9], "optB88-vdW": [3.0, 6.0], "HSE06-D3(BJ)": [1.1, 5.1, 7.7], "ωB97M-V": [5.6, 8.1]}}}, "fastest_reaction_by_r²SCAN+rVV10_at_250_C": {"equation": "APTES → SiC₉H₂₃NO₃(H)*, with what it took from the face in brackets", "doubts": ["Some of these results are doubtful; see the notes after them."], "sort": "a reaction in which the face's O–H bond parts", "bader_charge_of_the_gas's_atoms_at_its_end_e": 0.31, "vibrations": "calculated", "notes_on_the_results": {"doubts": ["No barrier was found on the path to its product. By r²SCAN+rVV10 at 250 °C its product mostly falls back, so its rate rests on the assumed further step, and would be higher if that is quicker."]}}, "other_reactions": [{"equation": "O–H* + APTES → O–Si(OEt)₂(C₃H₈N)* + EtOH", "doubts": ["Some of these results are doubtful; see the notes after them."], "r²SCAN+rVV10": {"reaction_energy_with_the_by_product_in_the_gas_eV": -1.0}, "notes_on_the_results": {"doubts": ["Another proposed path, which might be lower, came to nothing in DFT."]}}, {"equation": "APTES → C₉H₂₂NO₃Si* + H*, by N–H scission, opening one of the face's Si–O bonds", "notes_on_the_results": {"doubts": ["At 250 °C its product mostly falls back.", "A path with a saddle 0.19 eV lower was passed over, for its poorer product or its other stages."]}}, {"equation": "OH* + APTES → C₉H₂₂NO₃Si* + H₂O", "doubts": ["Some of these results are doubtful; see the notes after them."], "r²SCAN+rVV10": {"reaction_energy_with_the_by_product_in_the_gas_eV": -0.18}, "notes_on_the_results": {"doubts": ["Another proposed path, which might be lower, came to nothing in DFT."]}}]}}, "inhibitor_layers": {"TiN(100)": {"form": "a layer of whole APTES molecules (APTES → APTES*)", "doubts": ["Some of these results are doubtful; see the notes after them."], "molecules_in_the_cell": 2, "molecules_per_nm2": 1.1, "height_Å": 4.2, "bonds_to_the_face": {"N–Ti": {"for_each_molecule": 1.0, "mean_Å": 2.33}, "Si–N": {"for_each_molecule": 1.0, "mean_Å": 1.76}, "O–Ti": {"for_each_molecule": 3.0, "mean_Å": 2.17}}, "share_of_the_face_hidden_from_above": 0.85, "widest_opening_from_above_Å": 2.4, "widest_opening_with_one_missing_Å": 7.1, "energy_of_adding_the_first_eV": {"r²SCAN+rVV10": -3.1, "rev-vdW-DF2": -2.64, "optB88-vdW": -2.91, "spread": "0.46 eV (15%)"}, "notes_on_the_results": {"doubts": ["The program warned of the cell with 3 molecules (density in vacuum)."]}}, "SiO₂": {"form": "a layer of SiC₇H₁₈NO₂ from APTES, held by Si–O bonds, in place of some of the face's H (APTES + H* → SiC₇H₁₈NO₂* + C₂H₆O)", "molecules_in_the_cell": 2, "height_Å": 4.1, "bonds_to_the_face": {"Si–O": {"for_each_molecule": 1.0, "mean_Å": 1.64}}, "hydrogen_bonds": {"the face's O–H to its N": {"for_each_molecule": 1.0, "mean_Å": 1.63}, "its N–H to the face's O": {"for_each_molecule": 0.5, "mean_Å": 2.28}}, "share_of_the_face_hidden_from_above": 0.75, "widest_opening_from_above_Å": 3.0, "widest_opening_with_one_missing_Å": 7.3, "face's_protons_left_in_the_cell": {"O–H": 4}, "energy_of_adding_the_first_eV": {"r²SCAN+rVV10": -1.39, "rev-vdW-DF2": -1.34, "optB88-vdW": -1.57, "ωB97M-V": -1.33}, "loss_by_heat": {"equation": "C₇H₁₈NO₂Si* + H* → C₃H₉N + C₄H₁₀O₂Si*", "doubts": ["Some of these results are doubtful; see the notes after them."], "reaction_energy_with_the_by_product_in_the_gas_eV": {"r²SCAN+rVV10": 1.24, "rev-vdW-DF2": 1.15, "optB88-vdW": 1.38, "HSE06-D3(BJ)": 1.16, "ωB97M-V": 1.26, "spread": "0.23 eV (19%)"}, "vibrations": "calculated", "log10_rate_per_molecule_per_second": {"r²SCAN+rVV10": [-15.1, -9.5, -5.7], "rev-vdW-DF2": [-14.2, -8.8, -5.2], "optB88-vdW": [-15.2, -9.6, -5.8], "HSE06-D3(BJ)": [-15.6, -9.9, -6.1], "ωB97M-V": [-17.1, -11.2, -7.1], "spread": [2.9, 2.4, 1.9]}, "notes_on_the_results": {"doubts": ["A stretch of its way has no located saddle, and a higher one may lie there.", "One of its bonds parts where no saddle was located, so its saddle is that of another stage."]}}}}, "precursor_on_a_full_layer": {"TiN(100)": {"cell": "1.78 nm², with 234 atoms in the slab and its layer, 2×2 k-points and a cutoff of 540 eV", "not_searched": ["The clean face's reaction Ru(tmm)(CO)₃ → C₇H₅O₃Ru* + H*, by C–H scission, with the H going to the face's N wasn't searched here.", "The clean face's reaction Ru(tmm)(CO)₃ → RuC₇H₆O₃*, with new covalent bonds wasn't searched here."], "whole_molecule": {"held_by": "no bond or hydrogen bond, going by distances", "shortest_distances_Å": {"its C to an inhibitor's H": 2.51}, "bader_charge_of_the_bound_molecule_e": -0.15, "binding_energy_eV": {"r²SCAN+rVV10": -0.55, "rev-vdW-DF2": -0.42, "optB88-vdW": -0.67, "spread": "0.25 eV (45%)"}, "vibrations": "estimated", "desorption": {"log10_rate_constant_per_second": {"r²SCAN+rVV10": [12.3, "at once", "at once"], "rev-vdW-DF2": ["at once", "at once", "at once"], "optB88-vdW": [10.9, 12.2, 13.0]}}}, "fastest_reaction_by_r²SCAN+rVV10_at_250_C": {"equation": "Ru(tmm)(CO)₃ → Ru(tmm)(CO)₂* + CO*", "doubts": ["Some of these results are doubtful; see the notes after them."], "sort": "scission of its Ru–CO bond", "lengths_at_its_top_Å": {"Ru–C, parting": 3.44}, "reaction_energy_eV": {"r²SCAN+rVV10": 0.16, "rev-vdW-DF2": 0.4, "optB88-vdW": 0.06, "spread": "0.34 eV (212%)"}, "vibrations": "estimated", "log10_prefactor_per_second_at_250_C": 12.8, "notes_on_the_results": {"doubts": ["By r²SCAN+rVV10 at 250 °C its product mostly falls back, so its rate rests on the assumed further step, and would be higher if that is quicker."]}}}, "SiO₂": {"cell": "1.45 nm², with 157 atoms in the slab and its layer, 1×1 k-points and a cutoff of 540 eV", "whole_molecule": {"held_by": "no bond or hydrogen bond, going by distances", "shortest_distances_Å": {"its H to the face's O": 2.33}, "height_of_its_Ru_above_the_undisturbed_layer's_highest_heavy_atom_Å": 0.7, "bader_charge_of_the_bound_molecule_e": -0.01, "binding_energy_eV": {"r²SCAN+rVV10": -0.64, "rev-vdW-DF2": -0.54, "optB88-vdW": -0.83, "HSE06-D3(BJ)": -0.64, "ωB97M-V": -0.67, "spread": "0.29 eV (45%)"}, "vibrations": "estimated", "desorption": {"log10_prefactor_per_second_at_250_C": 17.6, "log10_rate_constant_per_second": {"r²SCAN+rVV10": [11.3, 12.5, "at once"], "rev-vdW-DF2": [12.4, "at once", "at once"], "optB88-vdW": [9.0, 10.7, 11.8], "HSE06-D3(BJ)": [11.3, 12.5, "at once"], "ωB97M-V": [10.9, 12.2, 13.1], "spread": [3.4, null, null]}}}, "fastest_reaction_by_r²SCAN+rVV10_at_250_C": {"equation": "[C₇H₁₈NO₂Si]* + Ru(tmm)(CO)₃ → [C₇H₁₈NO₂Si]Ru(tmm)(CO)₂* + CO, where the inhibitor's group is in square brackets", "doubts": ["Its by-product was started where a simple model of dispersion holds it well, so it may bind more strongly elsewhere on the surface.", "Some of these results are doubtful; see the notes after them."], "sort": "an attack at a lone pair of the inhibitor's N", "lengths_at_its_top_Å": {"Ru–C, parting": 2.48, "Ru–N, forming": 2.87}, "reaction_energy_with_the_by_product_in_the_gas_eV": {"r²SCAN+rVV10": 0.3, "rev-vdW-DF2": 0.3, "optB88-vdW": 0.05, "HSE06-D3(BJ)": 0.23, "ωB97M-V": 0.05, "spread": "0.25 eV (83%)"}, "desorption_barrier_of_the_by_product_eV": {"r²SCAN+rVV10": 0.2, "rev-vdW-DF2": 0.16, "optB88-vdW": 0.26, "HSE06-D3(BJ)": 0.2, "ωB97M-V": 0.21, "spread": "0.10 eV (50%)"}, "vibrations": "estimated", "log10_prefactor_per_second_at_250_C": 12.5, "notes_on_the_results": {"doubts": ["Its saddle wasn't followed down to the reactants and the products.", "Other bonds changed too, or an inhibitor was pushed up, and the energies include that."]}}, "other_reactions": [{"equation": "O–H* + Ru(tmm)(CO)₃ → O–Ru(CO)₃(tmm·H)*", "doubts": ["Some of these results are doubtful; see the notes after them."], "notes_on_the_results": {"doubts": ["At 250 °C its product mostly falls back.", "Its saddle wasn't followed down to the reactants and the products."]}}]}}, "precursor_on_a_layer_with_one_molecule_missing": {"TiN(100)": {"cell": "1.78 nm², with 197 atoms in the slab and its layer, 2×2 k-points and a cutoff of 540 eV", "whole_molecule": {"held_by": "bonding of its C to the face's Ti and bonding of its O to the face's Ti", "shortest_distances_Å": {"its O to the face's Ti": 2.18, "its C to the face's Ti": 2.13}, "height_of_its_Ru_above_the_undisturbed_layer's_highest_heavy_atom_Å": -0.1, "bader_charge_of_the_bound_molecule_e": -1.28, "binding_energy_eV": {"r²SCAN+rVV10": -1.82, "rev-vdW-DF2": -1.3, "optB88-vdW": -1.6, "spread": "0.52 eV (29%)"}, "vibrations": "estimated", "desorption": {"log10_prefactor_per_second_at_250_C": 18.6, "log10_rate_constant_per_second": {"r²SCAN+rVV10": [-2.2, 4.5], "rev-vdW-DF2": [4.1, 6.9, 8.8], "optB88-vdW": [0.5, 4.0, 6.3]}}}, "reactions": "No further reaction was searched, since in the learned potential the precursor reacts freely with the face itself. The products of scission of its Ru–CO bond didn't keep their bonds as DFT relaxed them."}, "SiO₂": {"cell": "1.45 nm², with 129 atoms in the slab and its layer, 1×1 k-points and a cutoff of 540 eV", "whole_molecule": {"held_by": "no bond or hydrogen bond, going by distances", "shortest_distances_Å": {"its Ru to the face's H": 2.78}, "height_of_its_Ru_above_the_undisturbed_layer's_highest_heavy_atom_Å": -0.8, "bader_charge_of_the_bound_molecule_e": 0.03, "binding_energy_eV": {"r²SCAN+rVV10": -0.79, "rev-vdW-DF2": -0.71, "optB88-vdW": -0.98, "HSE06-D3(BJ)": -0.88, "ωB97M-V": -0.8, "spread": "0.27 eV (34%)"}, "vibrations": "estimated", "desorption": {"log10_prefactor_per_second_at_250_C": 17.6, "log10_rate_constant_per_second": {"r²SCAN+rVV10": [9.5, 11.1, 12.1], "rev-vdW-DF2": [10.5, 11.8, 12.7], "optB88-vdW": [7.2, 9.2, 10.5], "HSE06-D3(BJ)": [8.4, 10.2, 11.3], "ωB97M-V": [9.4, 10.9, 12.0], "spread": [3.3, 2.6, 2.2]}}}, "other_reactions": [{"equation": "Ru(tmm)(CO)₃ → Ru(tmm)(CO)₂* + CO", "r²SCAN+rVV10": {"reaction_energy_with_the_by_product_in_the_gas_eV": 1.08}}, {"equation": "[C₇H₁₈NO₂Si]* + Ru(tmm)(CO)₃ → [C₇H₁₈NO₂Si]Ru(tmm)(CO)₂* + CO, where the inhibitor's group is in square brackets", "doubts": ["Some of these results are doubtful; see the notes after them."], "r²SCAN+rVV10": {"reaction_energy_with_the_by_product_in_the_gas_eV": 0.72}, "notes_on_the_results": {"doubts": ["Its saddle wasn't followed down to the reactants and the products."]}}]}}, "comparison": {"about": "These are calculated steps on ideal slabs, and no forecast of whether or where a film grows, even where the methods agree. A rule that we built on such steps called 22 of 50 published cases of selective deposition rightly (44%), where always saying “no selectivity” gets 25. What follows comes from the same states as the rates above. The precursor's uptake is how often an empty site gains it for at least a second. Where the bound molecule stays that long, every collision is assumed to count, less any that a calculated saddle before that state turns back. Otherwise it's the collisions times the chance of its likeliest reaction that leaves its central atom there. It has a range where a product can fall back or carry that atom off, or where the whole molecule, if it ignored its neighbours, would fill most sites but leaves within a second, as the further step that uses that state up takes a second or no time. Where r²SCAN+rVV10 has a by-product leave within that second, its calculated exit is the further step, and gives no range. By our own criterion the inhibitor stays where a lone molecule takes the layer's form within 100 s at 100 Pa, and then can't return to the gas within a second. A form that loses an H to a metal, or an acidic one to a bare metallic nitride's N or a metal's adsorbed O (whose hop to the metal is assumed), stays instead unless it's over 0.2 eV uphill in free energy, with that H adsorbed or gone as H₂ at 0.1 Pa, and always where we lack the H's energy. The layer is then taken to be complete, unless heat removes one of its molecules, or takes one over the top of a scission on a metal (other than a β hydrogen's), within a second, which may only thin it, and the precursor then has no rate. Nor has it where a form that wouldn't last crosses such a top, or loses one of two fragments other than H, sooner than it returns to the gas. Otherwise, where no form stays the surface is taken to be clean, though a few molecules may still break there, and where only another form does, whose layer wasn't calculated, the precursor has no rate. A layer is full by our own cut-off on what a further molecule gains, and a missing molecule's site is as it was before the inhibitor came. Further bonds, cross-links and reactions of a molecule's leftover ligands are left out, and only a few sorts of loss were searched. A form that has given off a by-product is assumed not to return, though on a hydroxylated oxide it might, by taking a neighbouring OH's proton.", "the_inhibitor's_fate": {"TiN(100)": {"r²SCAN+rVV10": ["stays", "stays", "stays"], "rev-vdW-DF2": ["stays", "stays", "stays in another form"], "optB88-vdW": ["stays", "stays", "stays in another form"]}, "SiO₂": {"r²SCAN+rVV10": ["stays", "stays", "stays"], "rev-vdW-DF2": ["stays", "stays", "stays"], "optB88-vdW": ["stays in another form", "stays", "stays"], "HSE06-D3(BJ)": ["stays in another form", "stays", "stays"], "ωB97M-V": ["reacts too slowly to stay", "stays", "stays"]}}, "log10_of_the_precursor's_uptake_on_TiN(100)_over_that_on_SiO₂": {"without the inhibitor": {"r²SCAN+rVV10": [7.6, "6.8 to 8.0", "3.2 to 9.5"], "rev-vdW-DF2": ["5.3 to 7.1", "2.6 to 7.3", "0.3 to 8.0"], "optB88-vdW": [4.2, "1.8 to 5.7", "-0.4 to 6.8"], "spread": [3.4, 5.0]}}, "at_250_C": {"the inhibitor": "By r²SCAN+rVV10, on TiN(100) the inhibitor stays, and on SiO₂ it stays. On TiN(100) a lone molecule also reacts with the face, which this layer of whole molecules leaves out. On TiN(100) each of its molecules keeps a reactive group on its Si, whose further reactions are left out. On TiN(100) no rate is given for the layer's loss by H₂. On SiO₂ each of its molecules keeps a reactive group on its Si, whose further reactions are left out. On SiO₂ no rate is given for the layer's loss by H₂.", "without the inhibitor": "By r²SCAN+rVV10, on TiN(100) the precursor is taken up by reacting (Ru(tmm)(CO)₃ → Ru(tmm)(CO)₂* + CO*), at about 10^3 s⁻¹, or at about 10^4 s⁻¹ if the product of another path (Ru(tmm)(CO)₃ → RuC₇H₆O₃*, with new covalent bonds), which can fall back, is used up at once. On SiO₂ the precursor is taken up by reacting (O–H* + Ru(tmm)(CO)₃ → O–Ru(CO)₃(tmm·H)*), at about 10^-4 s⁻¹. Its calculated uptake is at least tenfold faster on TiN(100) by all 3 methods."}}}